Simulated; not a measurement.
{"formula": "Y4CoCu3", "space_group": "Pmm2", "property": "plasma frequency and Fermi velocity", "method": {"name": "r²SCAN", "program": "The DFT code and BoltzTraP2 26.3.1", "known_error": "In our tests on 28 metals, its plasma frequencies missed the measured ones by 13% in the median and were mostly too high, most of all in the magnets Fe and FeSn, at 1.7 and 2.6 times the measured."}, "notes": ["BoltzTraP2 interpolated the bands from 225 irreducible k-points. The sums over the Fermi surface are at 300 K, without spin–orbit coupling. The plasma frequency is Drude's, unscreened. All electrons are taken to have one mean free path λ, which isn't calculated. Correlations that make electrons heavier are left out.", "These are the figures of the magnetic order that is given, and can change much with that order.", "The remaining notes are on the crystal's structure and ground state.", "r²SCAN puts the magnetic metals Cr, Fe and Co too low in energy beside many of their compounds, so one that has been made can seem unstable, most of all where that element is among its competing phases.", "r²SCAN can give a metal moments that are too large, or that the real one lacks, and can choose the wrong order."], "caution": "The crystal's structure or ground state is in some doubt; see the notes after the results.", "values": {"plasma_frequency_eV": 3.11, "rms_fermi_velocity_1e5_m_per_s": 3.4, "resistivity_times_mean_free_path_1e-16_ohm_m2": 19.1, "lowest_plasma_frequency_eV": 2.21, "highest_plasma_frequency_eV": 3.59, "resistivity_times_mean_free_path_along_best_axis_1e-16_ohm_m2": 14.1, "resistivity_times_mean_free_path_along_worst_axis_1e-16_ohm_m2": 37.6, "spin_polarisation_of_current_percent": 18}, "structure": {"cell": {"a": 3.726, "b": 4.435, "c": 10.272}, "sites": [["Y", "1a", 0, 0, 0], ["Y", "1b", 0, 0.5, 0.2871], ["Y", "1c", 0.5, 0, 0.5124], ["Y", "1d", 0.5, 0.5, 0.7854], ["Co", "1a", 0, 0, 0.7197], ["Cu", "1b", 0, 0.5, 0.5766], ["Cu", "1c", 0.5, 0, 0.2148], ["Cu", "1d", 0.5, 0.5, 0.0781]], "relaxed_in": "r²SCAN", "starting_structure": "a calculated one from the Alexandria database"}, "ground_state": {"method": "r²SCAN", "program": "dft", "energy_above_hull_meV_per_atom": 28, "magnetic_order": "ferromagnetic", "kind_of_order_is_decided_in_this_method": false}, "notes_on_the_results": {"notes": ["The plasma frequency is 3.59 eV along b, 3.36 along a and 2.21 along c, with a root mean square of 3.11.", "The resistivity times λ is 14.1 × 10⁻¹⁶ Ω m² along b, 16.8 along a and 37.6 along c, with a harmonic mean of 19.1.", "The mean plasma frequency is 2.39 eV for the majority spin and 1.99 eV for the minority spin, which add in squares. In these sums the two spins have 0.27 and 0.41 states per eV and atom, with root-mean-square velocities of 4.16 and 2.79 × 10⁵ m/s. With one relaxation time, the current's spin polarisation is 18%, in favour of the majority spin.", "The remaining notes are on the crystal's structure and ground state.", "The magnetic order is undecided, since the lowest states are too close to rank with confidence."]}, "run_times": {"this_property": ["r²SCAN single point with band energies, 3 runs (8 atoms, 528 k-points, spin-polarised): from 43 s (bands at 225 k-points) to 64 s (bands at 320 k-points) on 16 vCPUs (AMD EPYC), summing to 2.6 min.", "BoltzTraP2, band interpolation and Boltzmann transport, 2 runs (8 atoms): 7 s (13 bands, 90 irreducible k-points) and 7 s (15 bands, 225 irreducible k-points) on 4 vCPUs (AMD EPYC).", "Together these used 42 vCPU-minutes."]}}